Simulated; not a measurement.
{"step": "CCCCO* → CCC* + CO*", "face": "Ru(10-11)", "about": "Part of a network of reactions for the thermal atomic layer deposition of Ru on itself. The slab was cut from the crystal at rev-vdW-DF2's lattice (a = 2.711, c = 4.276 Å), and is 6.5 Å thick, with its lowest 50% of atoms held. In rev-vdW-DF2 its surface energy is 10% above that of the lowest face that was tried, (0001). In rev-vdW-DF2's tests of this slab with Cl, CO and an adatom, a finer k-mesh than the energies' moved an energy of adsorption by up to 0.02 eV (1.0%), a wider cell (where the site was the same) by 0.008 eV (0.4%), and more held layers by 0.09 eV (4.8%), where the percentages are of those energies' mean size.", "method": "Plane-wave PAW DFT in our DFT code. rev-vdW-DF2 made the structures and vibrations, from starts that learned potentials proposed, and r²SCAN+rVV10, optB88-vdW and RPBE are single points on those structures. optB88-vdW is close kin to rev-vdW-DF2, so their agreement shows little, and RPBE has no dispersion, so it binds large fragments too weakly. A star marks what is adsorbed. Each fragment is alone in its cell on a clean face, where a film that grows is crowded and rough. Energies are electronic, with no zero-point energy unless they say so. The slab is Ru56, with its lowest 28 atoms held, in a cell of 0.93 nm² by 22.5 Å, with a dipole correction. Its k-mesh is 2×2 shifted for structures and 3×3 for energies, which are extrapolated from a Gaussian smearing of 0.2 eV. Each energy had a search for lower electronic states. rev-vdW-DF2's also tested for a magnet, and the other methods have spin only where it found one. Wavenumbers are with the slab held still, so by the reduced mass the stretch of a bond to one of its atoms is too low, by up to about half where that atom is much the lighter. Reactants and products are each at their lowest found, and apart, from runs that aren't among those timed here. Atoms count as bonded within 1.22 times the sum of their covalent radii plus 0.1 Å, and hollows of different stacking aren't told apart.", "search": "The learned potential PET-MAD began 18 scans and 40 guesses with the bonds half made, and refined the lowest, which it also tried at 24 other places. Another learned potential climbed from 32 copies of the lowest tops. DFT tried 2 of the lowest paths, and a lower one may exist. Moves between sites and conformers are taken to be faster than the step. One calculator jumped between all these structures, which is the likely cause of any warning on its trajectory's energy.", "known_errors": ["Against 15 barriers of small molecules on Ru, Rh, Ir and NiAl, derived from measurements (three are those of functionals that match molecular beams, one of them RPBE), the mean absolute error was 0.41 eV (46% of the mean size) in rev-vdW-DF2, 0.50 (55%) in r²SCAN+rVV10, 0.35 (39%) in optB88-vdW and 0.16 (18%) in RPBE. On average rev-vdW-DF2 put the 7 from the gas 0.56 eV (77%) too low, the 5 splittings on the surface 0.29 eV (31%) too low and the 3 recombinations 0.28 eV (22%) too high. In rev-vdW-DF2, 29 differences between them of over 0.2 eV (0.87 on average) were 58% off, and 86% had the right sign. So rev-vdW-DF2 missed our pass mark (0.2 eV and 25%, with differences under 50% off and 85% right in sign). RPBE met it. Trends between faces are barely tested. No measured case had a halogen, a precursor or a large ligand, or was on Mo or a silicide.", "No measured case had B, Si, P, a bare cluster or a C–C scission, and the error in an energy of formation grows with each atom.", "A random 162 steps were searched again on PET-MAD alone, about three times as hard and from another seed. In rev-vdW-DF2 its top was over 0.1 eV lower (about 14% of a typical barrier) in 24, and that much higher in 11. Only 10 of the lower ones were converged saddles that lead to the products, and those were at most 0.5 eV lower.", "As a test of the program alone, VASP made r²SCAN+rVV10 single points on the same structures for 1099 steps of smaller fragments without spin. Its barriers differed from our DFT code's by a mean 0.004 eV (0.6% of their mean size), and by at most 0.03."], "outcome": "The top is a saddle that was converged on DFT's forces, with a negative curvature along its mode. DFT relaxations from its two sides gave the structures before and after it. Those could stop at 0.05 eV/Å, so either may be a shelf and no true minimum.", "top_above_the_reactants_eV": {"rev-vdW-DF2": 0.41, "r²SCAN+rVV10": 0.38, "optB88-vdW": 0.38, "RPBE": 0.39, "range": "0.03 eV, 8% of their mean size (0.03 eV without RPBE)"}, "reaction_energy_eV": {"rev-vdW-DF2": -0.85, "r²SCAN+rVV10": -0.98, "optB88-vdW": -0.76, "RPBE": -0.73, "range": "0.25 eV, 30% of their mean size (0.22 eV without RPBE)", "signs": "agree"}, "rates": {"about": "By transition-state theory, at kT/h over the highest in free energy of the top and the two sides, with no tunnelling, diffusion or count of equivalent paths. Where two fragments meet, a constant is per site, and is to be multiplied by both coverages. The adsorbate's atoms vibrate harmonically on a rigid slab, with imaginary modes and those under 50 cm⁻¹ raised to that, which understates the entropy of what is loosely bound.", "°C": [200, 300, 400], "forward": {"rev-vdW-DF2_zero_point_change_to_the_top_eV": -0.05, "rev-vdW-DF2_prefactor_over_the_top_at_300_°C_per_s": "1.4e+13", "log10_rate_constant_per_s": {"rev-vdW-DF2": [9.2, 10.0, 10.5], "r²SCAN+rVV10": [9.5, 10.2, 10.7], "optB88-vdW": [9.6, 10.2, 10.7], "RPBE": [9.4, 10.1, 10.6], "range": [0.4, 0.2, 0.2], "range_without_RPBE": [0.4, 0.2, 0.2]}}, "backward": {"rev-vdW-DF2_zero_point_change_to_the_top_eV": 0.02, "rev-vdW-DF2_prefactor_over_the_top_at_300_°C_per_s": "1.4e+13", "log10_rate_constant_per_s": {"rev-vdW-DF2": [-0.5, 1.9, 3.6], "r²SCAN+rVV10": [-1.6, 1.0, 2.8], "optB88-vdW": [0.8, 3.0, 4.5], "RPBE": [1.0, 3.2, 4.7], "range": [2.6, 2.2, 1.9], "range_without_RPBE": [2.4, 2.0, 1.7]}}}, "in_rev-vdW-DF2": {"apart": {"CCCCO*": "C to 4 Ru; C to 2 Ru (×2); C to 1 Ru", "CCC*": "C to 4 Ru (×2); C to 2 Ru", "CO*": "C to 4 Ru"}, "along_the_path": {"before": {"eV_against_the_top_on_the_structures_mesh": -0.42, "parting_C3–C4_Å": 1.45, "bonded": "C to 4 Ru; C to 2 Ru (×2); C to 1 Ru"}, "top": {"eV_against_the_top_on_the_structures_mesh": 0.0, "parting_C3–C4_Å": 1.91, "bonded": "C to 4 Ru; C to 2 Ru (×2); C to 1 Ru"}, "after": {"eV_against_the_top_on_the_structures_mesh": -0.89, "parting_C3–C4_Å": 3.53, "bonded": "C to 4 Ru; C to 2 Ru; C to 3 Ru; C to 1 Ru"}}, "at_the_top": {"bonds_to_the_slab_Å": {"C1–Ru(s)": [2.06, 2.1, 2.29, 2.34], "C2–Ru(s)": [2.16, 2.26], "C3–Ru(s)": [1.99, 2.23], "C4–Ru(s)": [2.0]}, "own_bonds_Å": {"C1–C2": 1.37, "C2–C3": 1.37, "C3–C4": 1.91, "C4–O5": 1.17}, "bader_charge_e": -1.16, "bader_charges_e": {"C1": -0.39, "C2": -0.36, "C3": -0.23, "C4": 0.9, "O5": -1.08}, "work_function_eV": {"clean": 5.2, "with_it": 5.61}, "d_band_centre_of_the_bonded_atoms_when_clean_eV": -1.38, "largest_move_of_a_slab_atom_Å": 0.13, "wavenumbers_cm-1": "464i 41 122 239 263 294 354 360 381 412 479 597 1027 1481 1834", "structure_Å": "C1 0.00 0.00 0.97; C2 1.26 -0.14 1.48; C3 2.53 -0.65 1.50; C4 3.13 -2.39 2.00; O5 3.02 -2.68 3.13; Ru(s) 1.43 -1.36 -0.30; Ru(s) 1.43 1.34 -0.22; Ru(s) -1.25 1.37 0.07; Ru(s) -1.26 -1.41 0.05; Ru(s) 3.75 0.00 0.06; Ru(s) 3.67 -2.78 0.11"}}, "run_times": ["a search for a fragment's poses with the learned potential PET-MAD (61 atoms): 427 s on 16 vCPUs (AMD EPYC).", "a search for a step's saddles with the learned potential PET-MAD (61 atoms): 601 s on 16 vCPUs (AMD EPYC).", "rev-vdW-DF2 search for a saddle and its ends in our DFT code, with the learned potential PET-MAD choosing the steps (61 atoms): 342 s on 16 vCPUs (AMD EPYC).", "rev-vdW-DF2 relaxation of a slab in our DFT code (56 atoms): 27 s on 16 vCPUs (AMD EPYC).", "rev-vdW-DF2 single point on a slab in our DFT code, with a search for lower electronic states, 3 runs (56 to 61 atoms): 19 to 256 s each on 16 vCPUs (AMD EPYC).", "r²SCAN+rVV10 single point on a slab in our DFT code, with a search for lower electronic states, 2 runs (56 to 61 atoms): 134 to 214 s each on 16 vCPUs (AMD EPYC, Intel Xeon).", "optB88-vdW single point on a slab in our DFT code, with a search for lower electronic states, 2 runs (56 to 61 atoms): 45 to 51 s each on 16 vCPUs (AMD EPYC).", "RPBE single point on a slab in our DFT code, with a search for lower electronic states, 2 runs (56 to 61 atoms): 31 to 65 s each on 16 vCPUs (AMD EPYC, Intel Xeon).", "searches for saddles and their ends with a learned potential, and not DFT (61 atoms): 16 s on one shared H100.", "rev-vdW-DF2 force constants of an adsorbate by finite differences in our DFT code (61 atoms): 465 s on 16 vCPUs (AMD EPYC)."]}